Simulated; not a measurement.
{"formula": "B2CS", "space_group": "I-42d", "property": "point defect", "of": {"defect": "Si on B's site"}, "method": {"name": "r²SCAN supercell at one k-point, searched from several starting structures in PBEsol, corrected for its size, and set against HSE06's band edges", "program": "VASP 6.6.1, with our DFT code for the band edges and the permittivity, and pydefect 0.10.1 for the correction"}, "notes": ["Charges from +1 to −1 were calculated, in a supercell of 96 atoms whose images lie 9.7 Å apart. There, at one mean-value k-point, away from Γ, VASP relaxed ten defect structures with PBEsol, and then, with r²SCAN, the best at each charge that the defect held. A relaxation stops, often at its first step in the second functional, once it is predicted to gain under 4 meV more in the first or 8 meV in the second, and that gain is counted. One that runs out of steps may have up to 50 meV left. The size correction (after Kumagai and Oba) uses a static permittivity of 8.2 to 9.3 by axis.", "Only the nearest neighbours are listed, so longer bonds may be left out.", "The remaining notes are on the crystal's structure and ground state.", "The gap in r²SCAN is typically 20 to 30% too narrow, by our tests."], "caution": "Some of these results are doubtful; see the notes after them.", "structure": {"cell": {"a": 4.149, "c": 8.201}, "sites": [["B", "8d", 0.1853, 0.25, 0.125], ["C", "4a", 0, 0, 0], ["S", "4b", 0, 0, 0.5]], "relaxed_in": "r²SCAN", "starting_structure": "a calculated one from the Alexandria database"}, "values": {"host_band_gap_eV": 2.22, "stable_charges": [1, 0], "transition_levels": [{"charges": "+1/0", "above_valence_band_eV": 2.15, "below_conduction_band_eV": 0.07, "kind": "shallow donor"}], "formation_energy_with_fermi_level_at_valence_band_top_eV": {"+1": 1.08, "0": 3.23}, "formation_energy_with_fermi_level_in_mid_gap_eV": 2.19, "growth_for_these_energies": {"favours_the_defect": "most", "chemical_potentials_from_elements_at_0_K_eV": {"Si": -0.85, "B": -0.24}, "in_equilibrium_with": ["the phases into which the crystal would decompose, in its place", "solid BS from our own calculations", "solid B₆S from our own calculations", "solid SiS₂ from the Materials Project"]}}, "ground_state": {"method": "r²SCAN", "program": "our DFT code", "energy_above_hull_meV_per_atom": 75, "magnetic_order": "none"}, "notes_on_the_results": {"notes": ["Aligned by the mean electrostatic potential, HSE06's valence-band top lies 0.47 eV below r²SCAN's, and its conduction-band bottom 0.12 eV above r²SCAN's, whose gap is 1.63 eV with the supercell's settings. Unless it is said below, a deep level stays put while those edges move, so its depth changes by that edge's shift.", "The level (+1/0) is shallow: no deeper state of its electron was found by a search that began in PBEsol, and a hydrogen-like model with a calculated band mass of 0.39 free-electron masses binds it by roughly 0.066 eV.", "At a charge of +1, it has 2 C at 1.79 Å and 2 S at 2.11 Å, where B had 2 C at 1.65 Å and 2 S at 1.96 Å.", "These energies put the crystal 75 meV per atom above its competing phases of other formulas, so it is taken as level with them, which narrows the chemical potentials' range or fixes them.", "At a charge of −1 the extra electrons spread widely from each of the search's usual starting structures that settled in PBEsol, whose conduction band lies too low. So four distorted starting structures were relaxed again at a k-point where that band lies 0.48 eV higher. The lowest structure that kept those electrons localised gave no such state back at the usual k-point, with its atoms held. A DX centre isn't ruled out.", "No growth is in equilibrium with so unstable a crystal. Its own atoms' chemical potentials are on average 0.07 eV higher than those that are used, and one element's may be many times that, which would shift the formation energies, but not the levels."], "on_the_method": {"known_error": "Twenty donors' levels were 0.15 eV from measured ones on average, but the seven deeper than 0.1 eV were 0.4 off and the worst 1.4; formation energies were 0.5 eV off for Schottky and Frenkel pairs, nearly all in halides, and a like calculation of neutral oxygen vacancies was 0.8 eV off."}}, "run_times": {"this_property": ["Our DFT code, r²SCAN single point (8 atoms, 128 k-points): 4 s on 4 vCPUs (Intel Xeon).", "Our DFT code, HSE06 single point with band energies (8 atoms, 147 k-points, bands at 1 k-point): 2.6 min on 16 vCPUs (Intel Xeon).", "Our DFT code, r²SCAN single point with band energies (8 atoms, 245 k-points, bands at 4 k-points): 5 s on 4 vCPUs (Intel Xeon).", "Our DFT code, r²SCAN DFPT Γ-point phonons, permittivity and Born charges with their ground state (8 atoms, 200 k-points, 11×11×11 k-mesh for the density and further k-points of its own for the field's response): 18 s on 16 vCPUs (AMD EPYC).", "pydefect, finite-size charge corrections, 10 runs: 2 to 3 s each on 4 vCPUs (AMD EPYC), summing to 24 s.", "Its runs, timed or not, include those on the perfect crystal, and any on an element, but not those behind its hull of competing phases."]}}